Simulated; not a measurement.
{"material": "amorphous La₅₈Si₄₂ oxynitride with 10% N", "family": "silicate, aluminate and oxynitride glasses", "design": {"Al": 0, "Mg": 0, "Sr": 0, "La": 58, "Y": 0, "Sc": 0, "Ta": 0, "Ti": 0, "nitrogen": 10}, "nominal_atomic_percent": {"La": 22.07, "Si": 15.98, "O": 55.76, "N": 6.2}, "method": "A learned potential (a NEP fitted to r²SCAN) cooled 16 melts of about 401 atoms from 3650 K at 7 K/ps in LAMMPS. Anions were kept from pairing in the melts, and any percentage of N in the name is of the anions. The densities and neighbours are the potential's, at 300 K, over the 16 that stayed amorphous. The mean coordination counts the anions around a cation, which lie within 3.2 Å of La and 2.1 Å of Si, or 0.1 Å more for nitrogen. The neighbours are counted in the same way. The rest are means over small cells, which the potential quenched faster. r²SCAN in the DFT code relaxed the atoms without spin, in a cell whose volume the potential had set, and HSE06 was run on the result. A gap lies between a cell's highest filled and lowest empty levels at Γ, so tail and defect states count. The formation energy is from the elements' crystals and O₂ and N₂ molecules, with no correction. The quench is many orders of magnitude faster than any real melt's, and the glass has no hydrogen or pores, so a deposited film may be denser or lighter. This composition may crystallise, unmix or lose nitrogen when it is really melted.", "check_against_measurements": {"summary": "This method's density was compared with 56 measurements on bulk silicate, aluminate and oxynitride glasses, of which 23 were new after the potential's last refit. It was 4% low on average and 11% low at worst, in the only glass with Ta, and a change between two glasses was off by 3.7% (root mean square). Only one glass had Ti, and every one with nitrogen also had Mg, Sr, Sc, Y or La. The number density is the same quantity over the known mean mass, so it has the same errors. No deposited film was compared, and nor was any gap, formation energy or coordination number.", "properties": {"density": {"bar": "met", "least_change_taken_as_resolved": "8%"}, "number density": {"bar": "met", "least_change_taken_as_resolved": "8%"}}}, "density_g_per_cm3": {"mean": 4.987, "standard_error": 0.008}, "atoms_per_nm3": {"mean": 66.843, "standard_error": 0.122}, "mean_coordination": {"mean": 5.898, "standard_error": 0.015}, "formation_energy_ev_per_atom": {"mean": -3.204, "standard_error": 0.01}, "r2scan_gap_ev": {"mean": 3.505, "standard_error": 0.057}, "hse06_gap_ev": {"mean": 4.503, "standard_error": 0.05}, "each_glass_density_g_per_cm3": [5.046, 4.984, 5.024, 4.93, 5.005, 4.935, 4.995, 4.958, 4.991, 5.007, 5.0, 4.988, 4.998, 4.972, 5.025, 4.938], "neighbours": {"La": {"O": {"number": 6.675, "distance_angstrom": 2.569}, "N": {"number": 0.595, "distance_angstrom": 2.704}}, "Si": {"O": {"number": 3.259, "distance_angstrom": 1.646}, "N": {"number": 0.743, "distance_angstrom": 1.706}}}, "small_cells": {"asked": 6, "relaxed": 6, "with_hse06": 6, "whose_relaxation_ended_early": 0, "with_crystalline_order": 0}, "run_times": ["a learned potential's quench at 7 K/ps in LAMMPS, 4 melts to a run, 4 runs (400 to 402 atoms): 3,733 to 4,779 s each on 4 vCPUs (AMD EPYC).", "a learned potential's quench of 6 small cells in LAMMPS (79 atoms): 173 s on 4 vCPUs (AMD EPYC).", "r²SCAN relaxation, 6 runs (79 to 84 atoms): 39 to 225 s each on 16 vCPUs (AMD EPYC, Intel Xeon).", "r²SCAN single point, 6 runs (79 to 84 atoms): 7 to 13 s each on 16 vCPUs (AMD EPYC).", "HSE06 single point, 6 runs (79 to 84 atoms): 21 to 40 s each on 16 vCPUs (AMD EPYC, Intel Xeon)."]}